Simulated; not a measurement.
{"material": "amorphous Ni₅₁Cu₃₀P₁₉", "nominal_atomic_percent": {"Cu": 30.0, "Ni": 51.0, "P": 19.0}, "how_its_cells_were_made": "The learned potential PET-MAD-S 1.6 cooled 6 melts of about 100 atoms (starting temperature 1500 to 1800 K) at 16 to 20 K/ps, with its pressure corrected to DFT's, to 45% of their starting temperature, and then to 300 K in a few ps. VASP, in r²SCAN at one k-point, without spin, then relaxed each glass's atoms and volume at 0 K. So fast a quench leaves more disorder than a real glass has, and the composition may really crystallise or unmix.", "cell": "Number 5 of 6. One cell's values scatter about the glass's.", "atoms_in_the_cell": {"Cu": 29, "Ni": 50, "P": 19}, "structure": {"method": "A learned potential's quench, relaxed in r²SCAN by VASP.", "cubic_cell_side_angstrom": 10.329, "positions_angstrom": {"Cu": [[5.74, 7.75, 3.43], [8.05, 4.17, 4.03], [6.77, 9.28, 0.26], [4.64, 9.0, 1.6], [5.12, 0.73, 9.54], [1.76, 2.9, 6.87], [9.63, 2.2, 3.49], [7.9, 7.98, 2.28], [0.61, 0.68, 9.9], [6.14, 6.96, 0.94], [8.22, 2.91, 6.33], [1.68, 2.58, 4.24], [7.0, 9.21, 5.01], [9.51, 1.41, 8.11], [8.66, 5.64, 1.82], [8.47, 9.34, 8.61], [3.06, 0.22, 0.41], [3.39, 7.79, 3.42], [0.33, 4.63, 3.26], [6.57, 1.84, 7.88], [6.59, 7.54, 8.83], [7.92, 0.37, 6.63], [9.44, 5.96, 4.99], [5.55, 0.02, 3.39], [5.4, 0.83, 5.82], [7.91, 1.08, 9.86], [9.41, 8.37, 4.16], [6.08, 9.58, 7.7], [8.24, 3.42, 8.71]], "Ni": [[5.92, 3.26, 5.75], [3.32, 4.48, 7.81], [8.55, 7.4, 10.28], [4.25, 2.35, 7.3], [3.61, 6.55, 5.62], [3.72, 10.3, 7.65], [3.07, 10.18, 3.41], [1.43, 5.17, 5.86], [6.42, 2.93, 10.33], [2.87, 0.99, 5.65], [7.45, 2.41, 2.19], [8.96, 3.45, 0.67], [2.15, 8.9, 6.07], [1.22, 6.96, 4.19], [0.97, 0.27, 1.95], [4.44, 9.08, 5.26], [3.6, 3.97, 5.3], [4.3, 8.6, 9.51], [4.41, 5.87, 2.28], [0.88, 2.66, 1.42], [2.53, 1.76, 8.94], [10.11, 9.54, 6.63], [10.32, 1.59, 5.89], [8.0, 0.07, 2.71], [1.99, 6.06, 1.93], [9.77, 5.33, 9.59], [4.18, 2.07, 3.86], [2.27, 8.39, 1.03], [9.21, 9.63, 0.77], [2.5, 4.18, 10.23], [7.26, 1.6, 4.48], [2.15, 6.89, 7.55], [5.84, 7.3, 6.34], [1.85, 9.15, 8.8], [2.88, 3.84, 2.42], [7.37, 5.32, 6.43], [0.84, 10.29, 4.42], [0.47, 3.15, 9.23], [8.37, 7.69, 6.61], [4.88, 4.93, 0.09], [5.74, 5.4, 4.36], [1.6, 6.52, 9.88], [10.14, 7.46, 8.28], [5.86, 4.18, 8.24], [7.3, 5.25, 10.01], [10.32, 7.55, 1.85], [4.51, 6.44, 8.43], [6.44, 4.6, 1.95], [4.45, 2.33, 1.25], [9.72, 4.66, 7.23]], "P": [[5.08, 5.17, 6.52], [1.29, 4.95, 8.28], [9.0, 0.22, 4.68], [2.66, 1.67, 2.27], [2.87, 5.45, 3.88], [0.47, 7.47, 6.2], [0.54, 4.75, 1.0], [1.36, 8.75, 3.02], [4.3, 3.06, 9.41], [3.7, 6.76, 0.33], [10.18, 3.7, 5.31], [9.4, 1.38, 1.33], [5.91, 3.29, 3.56], [0.33, 8.38, 10.17], [8.27, 6.16, 8.25], [3.97, 8.21, 7.27], [6.14, 0.88, 1.31], [1.5, 0.51, 7.32], [7.4, 6.89, 4.71]]}}, "density": {"method": "The volume that VASP's r²SCAN gave after the learned potential's quench.", "known_error": "Against 31 measured amorphous metals it was 3% high on average, and its root-mean-square error in a change was 9%.", "g_per_cm3": 8.09}, "resistivity": {"method": "Calculated by the Kubo–Greenwood formula, in r²SCAN without spin, by our plane-wave PAW DFT code, at 500 eV on a shifted 3×3×3 mesh. The formula's delta function is broadened to a half-width of 0.1 eV at 1/e of its height. The conductivity is averaged over the axes. The structure is VASP's relaxed one, with no thermal motion, so the temperature enters only by the Fermi function. Spin–orbit coupling, localisation beyond the cell, and a real sample's impurities, voids and surfaces are left out.", "known_error": "It narrowly missed our bar on 93 measured amorphous metals with under 40% of Mn, Fe and Co. It was about 10% low on average, and the root-mean-square error of the logarithm was 26% (32% among films), against 53% for one constant. By a split made afterwards, the 71 that are based on transition metals give 21% against 28%, with 83% of clearly different pairs in the right order, where our bar is 85%. All ten that measure over 300 µΩ cm came out at 0.4 to 0.7 of that. Only one of the 93 held nitrogen, and none was a boride or phosphide of an early transition metal.", "at_300_k_microohm_cm": 131.0, "at_other_broadenings_microohm_cm": {"0.05 eV": 147.0, "0.2 eV": 128.0, "0.4 eV": 140.0}, "notes_on_the_results": {"cautions": ["Among the checked alloys that were calculated at 100 to 200 µΩ cm, one constant did as well as this method (22%), so a small difference from another such alloy may not be real."]}}, "density_of_states": {"method": "Our sums over the same levels, in r²SCAN without spin, by our plane-wave PAW DFT code, each broadened by exp(−x²/s²) with s = 0.15 eV, and counting both spins.", "known_error": "It wasn't checked against measurements. A measured Sommerfeld coefficient is larger than the bare one, by the electrons' coupling to vibrations and spins.", "at_the_fermi_level_per_ev_and_atom": 0.53}, "run_times": ["r²SCAN ground state and Kubo–Greenwood sums in our DFT code (98 atoms): 190 s on 16 vCPUs (AMD EPYC)."]}